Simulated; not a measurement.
{"property": "XPS core-level shifts at a defect", "host": "monoclinic ZrO₂", "formula": "ZrO2", "space_group": "P2_1/c", "defect": "Cd on a site of Zr", "symbol": "Cd_Zr(-2)", "charge": -2, "series": ["Core-level shifts of the host's atoms around a guest on a site of Zr in monoclinic ZrO₂"], "method": "Every value is calculated by DFT, and not measured, in the plane-wave PAW program VASP 6.6.1. The cell has 144 sites, on a lattice from r²SCAN in our DFT code, with one mean-value k-point, a cutoff of 410 eV and the PAW files Cd, O and Zr_sv. The start is the lowest state of this charge in an earlier search of many sites, shapes and spins, in r²SCAN and HSE06. Its relaxation is in the meta-GGA r²SCAN, as a closed shell. That state's bonds, charges and core levels are used to choose at most three atoms, within 5.5 Å of the defect. On that structure, r²SCAN, the screened hybrid HSE06 and the GGA PBEsol give each one's binding energy as the difference of two total energies (ΔSCF), without and with a whole core hole. Its electron leaves the cell, the valence electrons relax, and the atoms and the other core electrons are held. The hole has no spin, and there is no spin–orbit coupling. Such an energy holds a constant of the PAW file, so only its shift is given, from a reference in the same supercell. Our own code aligns each cell with the perfect one by its far atoms' core levels, and takes out the potential of a charged defect's images, as Kumagai and Oba's point charges (Phys. Rev. B 89, 195205) in the crystal's calculated static permittivity. Bader charges are from critic2, with the smooth valence density summed in the whole density's basins, so they can differ from all-electron ones. The warm-ups start from neutral atoms' density, which in a charged cell draws a harmless warning from VASP's mixer (BRMIX).", "definitions": "A positive shift is to a higher binding energy. It's that between two peaks of one sample, with one Fermi level, in the limit of few defects. A defect that moves the Fermi level also moves all the peaks together, which isn't counted. A charged defect's own potential is counted, with no screening by free carriers or by a nearby defect of the other sign. The initial-state part is from the Kohn–Sham core level in the ground state, and the screening part is the rest, which is negative where the electrons screen the hole better than at the reference. The final state is the one that an SCF with a closed shell reached, and there are no satellites, widths or intensities. Few atoms lie beside a dilute defect, so a shift doesn't show that its peak could be seen. A small v is a vacancy.", "lab_check": "This method missed its lab check, whose mark was a mean miss of 25%. On 36 shifts of a host's atom with one or two known bonds changed, r²SCAN's mean miss was 0.63 eV, or 56% of the measured shifts' mean size (59% in HSE06 and 52% in PBEsol). Of the 34 that were measured at 0.3 eV or more, it gave 33 the right sign and 1 almost no shift, but it gave the smaller shift of Si–H in silicon the wrong sign. All are lines of O, C, Si, Ge or As, so no metal's line was checked, and none was measured at a lone defect in a bulk crystal. They are of the same bond at a surface, at an interface or in a film, where its strain, screening and charge differ. Our shift was too large in 13 of the 14 where our defect was charged (mostly O–H), and too small in 15 of the 22 where it was neutral. On 6 shifts between two forms of a guest, mostly in heavily doped or implanted samples, r²SCAN's mean miss was 2.55 eV (89%), with every sign right. Most of that miss is from two shifts in SiO₂ between forms of opposite charge, which it made about 2.5 times too large.", "known_error": "In our tests in r²SCAN, a cell about twice as large moved 35 shifts at 16 charged defects by a mean 0.02 eV (1.5% of their mean size) and at most 0.08, and 12 shifts at 6 neutral ones by a mean 0.04 eV (6%) and at most 0.15, at a deep defect in silicon. A cutoff of 600 eV with harder PAW files for the light elements moved 20 shifts by a mean 0.01 eV (0.7%). Like atoms' core levels in the perfect cells differ by up to 0.04 eV, and mostly by under 0.01, so a shift of under 0.1 eV means little. Searching 47 defects again, with three times the random moves, found a state that was over 0.1 eV lower at 5 of their 154 stable charges (3%), all in oxides.", "notes": ["Cd's own line isn't given, as this defect is the reference for Cd's other forms in this crystal."], "lines": [{"line": "O 1s", "atom": "O3", "which": "the O whose bonds the defect changes most, or one of several such, which is on or near a site of its own, 2.2 Å from the nearest part of the defect", "neighbours_in_r²SCAN": "2 Zr at 1.97 to 2.07 Å and 1 Cd at 2.20 Å", "Bader_charge_in_r²SCAN_e": -1.26, "against": "the line of O on the same kind of site in the perfect crystal", "shift_eV": {"r²SCAN": -0.81, "HSE06": -0.85, "PBEsol": -0.77}, "shift_from_the_mean_line_of_all_its_sites_eV": {"r²SCAN": -1.03, "HSE06": -1.1, "PBEsol": -0.99}, "agreement_between_methods": "The three methods agree on the sign. They span 0.08 eV, or 10% of their mean size.", "parts_in_r²SCAN_eV": {"initial_state": -0.75, "screening": -0.06}, "alignment_and_images_included_in_r²SCAN_eV": -0.4, "reference_sites_in_r²SCAN": [{"share": 0.5, "neighbours": "4 Zr at 2.15 to 2.27 Å", "Bader_charge_e": -1.36, "shift_from_the_mean_eV": 0.22}, {"is_this_atom's": true, "share": 0.5, "neighbours": "3 Zr at 2.05 to 2.16 Å", "Bader_charge_e": -1.3, "shift_from_the_mean_eV": -0.22}]}, {"line": "Zr 3d", "atom": "Zr17", "which": "of the Zr at and around the defect, the one with the largest initial-state shift, which is on or near a site of its own, 3.9 Å from the nearest part of the defect", "neighbours_in_r²SCAN": "7 O at 1.96 to 2.31 Å", "Bader_charge_in_r²SCAN_e": 2.63, "against": "the line of Zr in the perfect crystal", "shift_eV": {"r²SCAN": -0.54, "HSE06": -0.56, "PBEsol": -0.52}, "agreement_between_methods": "The three methods agree on the sign. They span 0.04 eV, or 7% of their mean size.", "parts_in_r²SCAN_eV": {"initial_state": -0.55, "screening": 0.01}, "alignment_and_images_included_in_r²SCAN_eV": -0.38, "reference_sites_in_r²SCAN": [{"neighbours": "7 O at 2.05 to 2.27 Å", "Bader_charge_e": 2.66}]}], "structure_in_r²SCAN": {"shape": "One Cd lies on a 7-fold site of Zr, with 7 O at 2.19 to 2.44 Å.", "largest_force_eV_per_Å": 0.03, "triplet_above_the_closed_shell_at_this_structure_and_k_point_eV": 4.21, "nearest_and_most_shifted_atoms": {"columns": "atom, x, y and z (Å from the defect's middle), Bader charge (e), and initial-state shift (eV; O 1s and Zr 3d) from its own site in the perfect crystal, or for one of the defect's own atoms from its reference", "rows": ["Cd1 0.000 0.000 0.000 +1.37 –", "O2 -1.868 1.085 -0.352 -1.26 -0.67", "O3 -1.189 -1.703 0.734 -1.26 -0.75", "O4 0.740 1.515 1.494 -1.32 -0.59", "O5 -0.791 -0.747 -2.087 -1.27 -0.71", "O6 1.197 1.600 -1.278 -1.32 -0.52", "O7 1.702 -1.247 -1.096 -1.34 -0.74", "O8 1.244 -1.193 1.732 -1.34 -0.72", "Zr9 -2.460 0.379 -2.213 +2.65 -0.49", "Zr10 2.243 2.541 0.410 +2.65 -0.37", "Zr11 -0.431 -2.223 2.594 +2.65 -0.47", "Zr12 2.205 -2.633 0.393 +2.66 -0.37", "Zr13 0.437 -2.211 -2.637 +2.64 -0.50", "Zr14 2.651 0.366 -2.216 +2.66 -0.37", "Zr15 1.809 0.369 3.028 +2.65 -0.39", "O16 3.462 1.048 -0.317 -1.30 -0.36", "Zr17 -2.923 2.553 0.404 +2.63 -0.55"]}, "primitive_cell_Å": ["5.1534 0.0000 -0.0098", "0.0000 5.2249 0.0000", "-0.8617 0.0000 5.2606"], "supercell_matrix": [[-1, -2, -1], [1, -2, 1], [-2, 1, 1]], "nearest_image_Å": 12.5}, "run_times": ["r²SCAN relaxation in VASP, with core levels and a triplet's single point (144 atoms): 1,706 s on 16 vCPUs (AMD EPYC).", "r²SCAN relaxation of the perfect cell in VASP, with core levels and Bader charges (144 atoms): 405 s on 16 vCPUs (AMD EPYC).", "r²SCAN single point in VASP, and its Bader charges in critic2, 2 runs (144 atoms): 211 to 312 s each on 16 vCPUs (AMD EPYC).", "r²SCAN single points without a core hole and with each, in VASP, from a semilocal warm-up, 3 runs (144 atoms): 577 to 880 s each on 16 vCPUs (AMD EPYC, Intel Xeon).", "HSE06 single point without a core hole, in VASP, from a semilocal warm-up, 2 runs (144 atoms): 1,274 to 1,351 s each on 16 vCPUs (AMD EPYC).", "HSE06 single point with a core hole, in VASP, from a semilocal warm-up, 5 runs (144 atoms): 1,088 to 1,648 s each on 16 vCPUs (AMD EPYC).", "PBEsol single points without a core hole and with each, in VASP, from a semilocal warm-up, 3 runs (144 atoms): 239 to 523 s each on 16 vCPUs (AMD EPYC, Intel Xeon).", "PBEsol single point without a core hole, in VASP, from a semilocal warm-up (144 atoms): 140 s on 16 vCPUs (AMD EPYC)."]}